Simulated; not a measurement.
{"formula": "C8H13BaCoNO10", "space_group": "P-1", "property": "magnetic ground state among collinear orders", "method": {"name": "r²SCAN+U+rVV10 (U = 2.3 eV on Co)", "program": "dft", "known_error": "On oxides and halides with a U in our tests, it told rightly whether a magnet has a net moment or is an antiferromagnet in 158 of 184, missed measured ordered moments by 0.3 μB on average, and gave an order to 10 of 11 that really have none. Its competing phases and elements may have used any of our builds. Put on one zero, their energies agreed within 0.13 meV per atom in nine of ten, but about one magnetic run in fifty ended in another state."}, "notes": ["The moments are spins alone, and a site's is that within a sphere whose radius is about 0.4 of its atom's shortest bond.", "In our tests on oxides, the gap in r²SCAN with a U missed measured ones by 0.5 eV on average, and was about as often too wide as too narrow."], "caution": "Some of these results are doubtful; see the notes after them.", "values": {"magnetic_order": "ferromagnetic", "kind_of_order_is_decided_in_this_method": false, "net_moment_μB_per_formula_unit": 3.0, "magnetisation_T": 0.11, "site_moments_μB": {"Co": 2.57}, "list_of_orders": [{"order": "spins opposed in all of the Co–Co pairs at 5.53 Å, all at 5.68 Å, all at 5.72 Å and all at 8.48 Å", "energy_meV_per_magnetic_atom": -0.1}, {"order": "spins opposed in none of the Co–Co pairs at 5.53 Å, none at 5.68 Å, all at 5.72 Å and none at 8.48 Å", "energy_meV_per_magnetic_atom": -0.1}, {"order": "spins opposed in none of the Co–Co pairs at 5.53 Å, none at 5.68 Å, none at 5.72 Å and all at 8.48 Å", "energy_meV_per_magnetic_atom": -0.1}, {"order": "spins opposed in all of the Co–Co pairs at 5.53 Å, none at 5.68 Å, all at 5.72 Å and none at 8.48 Å", "energy_meV_per_magnetic_atom": -0.1}, {"order": "parallel spins", "energy_meV_per_magnetic_atom": 0}]}, "structure": {"cell": {"a": 9.278, "b": 9.501, "c": 9.546, "alpha": 61.59, "beta": 62.6, "gamma": 63.8}, "sites": [["Ba", "2i", 0.25, 0.1417, 0.0178], ["Co", "2i", 0.1844, 0.9244, 0.708], ["C", "2i", 0.0396, 0.7748, 0.3162], ["C", "2i", 0.1987, 0.6346, 0.2957], ["C", "2i", 0.2012, 0.5864, 0.9254], ["C", "2i", 0.3556, 0.5699, 0.7723], ["C", "2i", 0.3971, 0.8616, 0.3987], ["C", "2i", 0.4262, 0.8476, 0.8555], ["C", "2i", 0.4886, 0.2611, 0.4934], ["C", "2i", 0.4841, 0.2864, 0.2248], ["O", "2i", 0.0531, 0.9236, 0.2352], ["O", "2i", 0.0123, 0.1875, 0.3292], ["O", "2i", 0.1137, 0.733, 0.9275], ["O", "2i", 0.1008, 0.2524, 0.5914], ["O", "2i", 0.1304, 0.4321, 0.7366], ["O", "2i", 0.1653, 0.4568, 0.0387], ["O", "2i", 0.2678, 0.9668, 0.4595], ["O", "2i", 0.3044, 0.9688, 0.8098], ["O", "2i", 0.4386, 0.8591, 0.2561], ["O", "2i", 0.48, 0.8352, 0.9599], ["N", "2i", 0.422, 0.7146, 0.6857], ["H", "2i", 0.018, 0.4654, 0.8162], ["H", "2i", -0.0193, 0.294, 0.3408], ["H", "2i", 0.1148, 0.3842, 0.6755], ["H", "2i", 0.0922, 0.1089, 0.3922], ["H", "2i", 0.1743, 0.5141, 0.3763], ["H", "2i", 0.2511, 0.644, 0.1642], ["H", "2i", 0.2912, 0.6515, 0.3225], ["H", "2i", 0.3116, 0.5622, 0.6884], ["H", "2i", 0.3611, 0.2653, 0.3104], ["H", "2i", 0.3866, 0.2066, 0.5381], ["H", "2i", 0.4294, 0.3786, 0.5185], ["H", "2i", 0.451, 0.4517, 0.809], ["H", "2i", 0.457, 0.4073, 0.1272]], "relaxed_in": "r²SCAN+U+rVV10 (U = 2.3 eV on Co)", "starting_structure": "a measured one from the Crystallography Open Database"}, "ground_state": {"method": "r²SCAN+U+rVV10", "program": "dft", "energy_above_hull_meV_per_atom": 107}, "notes_on_the_results": {"notes": ["By their coarse meshes of k-points, the list's energies can be several meV off.", "The lowest orders that were compared lie within 1 meV per magnetic atom of each other, so in this method the crystal would order only below about 10 K, if at all, unless other pairs of spins couple more strongly.", "The crystal's relaxation moved far from the starting structure.", "Its volume ends 8% smaller than in the measured structure from which it began.", "The lowest calculated mixture of competing phases rests on the fitted energy of Co, with which that metal's compounds are usually off by 0.1 eV for each of its atoms, and seldom by over 0.3. Alloys and other metal-rich compounds of Co are left out in r²SCAN+U+rVV10, and one of them might lower the mixture.", "The magnetic order is undecided, since the lowest states are too close to rank with confidence. One of them has opposed spins and no net moment, and the values are for another.", "No state is clearly lower than this one, of those found from 22 collinear starts. The list's distances and energies, per Co, are from rougher runs with fewer k-points, on the structure relaxed from parallel spins. With the full k-points, and relaxed only where that promised a gain, the best other state lies 0.1 meV per Co lower. That is so slight that parallel spins are shown by convention. The gap depends on the order: in r²SCAN+U+rVV10 and on the same k-points, another state, with opposed spins and no net moment, has a gap that is 0.16 eV wider. The list leaves out further states, from −0.1 up.", "The electrons with a U may settle in several states, and this is the lowest that a search found in this cell."]}}